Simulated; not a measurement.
{"subject": "A step of wet etching: the Si–N bond of SiH(OH)₂–NHSiH₃, attacked in water by H₃O⁺ (hydrolysis), with 3 further water molecules", "context": "The cluster is a free molecule that stands for one site of silicon nitride, with no lattice to hold it. The etchant is met in acid baths. Clusters and etchants are crossed systematically, so this needn't be a workable etch, and one step's rate isn't a film's etch rate.", "cluster_smiles": "O[SiH:1](O)[NH:2][SiH3]", "etchant_smiles": "[OH3+:3]", "numbered_atoms": "1 is the centre, 2 leaves it, and 3 or an atom like it attacks. Protons on N, O, S and halogens are free to move, so the names are of the starting forms.", "total_charge": 1, "method": {"search": "A learned potential (OrbMol-v2), with a correction for the solvent that we fitted to DFT, searched at random for the complexes, intermediates and saddles, with protons passing directly or by way of the other molecules. It kept only paths on which the named etchant breaks the named bond, though a water may bind the centre too, and which leave the cluster's other bonds whole. So an attack by another of the molecules, on another bond or on a capping group may be faster. Most of that search ran on a quicker network that we taught to copy the potential, which then refined the lowest. All structures are closed shells, so no path by way of radicals, or of the solid's own electrons and holes, was searched.", "structures_and_vibrations": "B3LYP-D4 in PySCF, in a C-PCM continuum of water with SMD's radii (but at least 2 Å for metals), then converged the lowest candidates, followed each saddle downhill to both its ends by relaxations in short steps, and gave the vibrations, by differences of its forces. Its basis is def2-SVP on H to F, and def2-TZVP on heavier atoms without the main groups' f functions, with diffuse functions on N, chalcogens and halogens. Every structure, vibration and energy here is from DFT or beyond. ", "energies": "Final energies are single points by PySCF, in the def2-TZVPD basis with density fitting, in SMD's continuum of water at 25 °C, with SMD18's radii for Br and I and at least 2 Å for each metal. Elements past Kr have def2's scalar-relativistic core potentials, and there is no other relativity, no spin–orbit coupling and no counterpoise correction. The second continuum is C-PCM, with 1.2 times the van der Waals radii (1.32 Å for H, and at least 2.4 Å for metals) and no surface tensions. The values in a vacuum are on the same structures. There most ions with two or more negative charges don't bind their last electrons, which only the basis holds in. CCSD(T) is a composite estimate of its basis limit in a vacuum, with ωB97M-V's solvation energy added: Hartree–Fock in quadruple zeta, MP2's correlation extrapolated from triple and quadruple zeta (both by PySCF), and Psi4's DLPNO-CCSD(T) less its local MP2 in triple zeta, with its normal cut-offs, but for a tight one on pairs and looser ones on triples. The bases are jun-cc-pV(n+d)Z for H, B to F and Al to Cl, cc-pwCVnZ for the d block, and aug-cc-pwCVnZ less its highest diffuse shell for the heavier p block, with core potentials from Cu on. The d block's outer cores and the heavier p block's d shells are correlated, and other cores are frozen. On 14 small reactions of ours, the local approximation was 0.014 eV (0.6% of their mean size) from canonical CCSD(T) on average, and at most 0.04 eV (3%), and bound every complex a little too weakly.", "charges_and_bond_orders": "Charges, Wiberg's bond orders (both in intrinsic atomic orbitals) and frontier levels are ωB97M-V's in SMD. Atoms are numbered by their lines in that point's own structure, and angles are in degrees.", "free_energies": "A free energy adds to each method's energy the zero-point and thermal terms of a rigid rotor and harmonic oscillator, with Grimme's free-rotor entropy for soft modes, at 1 mol/L. Each state is the lowest arrangement that was found for it, with no symmetry number or entropy of conformers, so values are for one bond. Changes of conformer and of hydrogen bonds, the moves of protons away from an intermediate's centre or within the reactants' and products' complexes, and a metal's uptake of water are all taken to be fast.", "barriers_and_rates": "The barrier is the largest rise in free energy along the path, from the separate reactants, their complex, or any intermediate that is reached before that rise's top. B3LYP-D4, with estimated thermal terms, judges which minima off the path are so reached. But where such a minimum seemed deep enough to raise the barrier, and its way in lay within about 30 kJ/mol of that top, ωB97M-V at 25 °C settles it for all methods. Every method's barrier is along the path that is lowest by ωB97M-V, which needn't be its own lowest. Rates are Eyring's, with no tunnelling or recrossing. The continuum is that of pure water at 25 °C at every temperature, which is a rough stand-in for a hot or concentrated bath, and its own entropy is counted in the energy. Bringing molecules together costs a gas's entropy here, so a barrier from the separate reactants probably grows too fast with temperature, by roughly 15 kJ/mol in 100 K, and these rates give no reliable activation energy."}, "known_errors": "These calculations missed their check against measurements, in every method. On 31 measured rates of molecules in water, ωB97M-V's barriers are 13 kJ/mol (17%) off on average, which is over a hundredfold in rate. It orders 49 of 53 clearly different pairs of molecules' rates rightly, but its differences are about as far off as the measured ones are large. Against 19 etch rates of Si, Ge and their compounds, each taken as one site's barrier, it's 27 kJ/mol (30%) off, and orders only 16 of 21 clear pairs rightly, so it doesn't predict selectivities. Its 22 activation energies are 30 kJ/mol (51%) too low on average. No molecule tested an oxidation, fluoride's attack on Si, or any bond of Si or Ge but Si–O, and nothing tested HfO₂, ZrO₂, a low-k film or any III–V compound but AlN. For Si–N bonds, ωB97M-V's barriers are 38 kJ/mol (40%) too low on average against six etch rates of silicon nitride, and they wrongly make it faster than silica in dilute HF. Water's own path also runs in such a bath, so a barrier above water's doesn't mean that this etchant slows the step. In our own tests, three new searches in place of the one, with an earlier and less thorough way of following them up, moved 102 barriers by 4 kJ/mol (6%) on average, 13 of them by over 10, and by at most 26. Converging and vibrating the structures again in a triple-zeta basis on every atom moved 21 smaller cases' barriers by 1.2 kJ/mol (1.4%) on average, and by at most 4. The forces leave out the grid's response. Adding it, on a finer grid, moved 34 structures' free energies by 0.3 kJ/mol on average (0.4% of a typical barrier), and by at most 3.", "separate_reactants": {"about": "The zero of every level is the cluster alone at 1 mol/L, and the etchant together with its waters at 1 mol/L, each in the continuum.", "cluster": {"centre": "Si2", "centre's_charge": 1.65, "centre's_neighbours": [{"atoms": "Si2–N4", "group": "NH(Si), which leaves", "length_ang": 1.708, "bond_order": 0.79, "charge": -1.21, "hydrogen_bonds_accepted": 0}, {"atoms": "Si2–O1", "group": "OH", "length_ang": 1.649, "bond_order": 0.76, "charge": -0.91, "hydrogen_bonds_accepted": 0, "angle_from_the_leaving_atom": 112}, {"atoms": "Si2–O3", "group": "OH", "length_ang": 1.65, "bond_order": 0.73, "charge": -0.92, "hydrogen_bonds_accepted": 0, "angle_from_the_leaving_atom": 103}, {"atoms": "Si2–H7", "group": "H", "length_ang": 1.475, "bond_order": 0.84, "charge": -0.22, "angle_from_the_leaving_atom": 116}], "highest_filled_eV": -9.888, "lowest_empty_eV": 0.871}, "etchant_with_its_waters": {"molecules": "H₃O⁺ + 3 H₂O", "highest_filled_eV": -12.24, "imaginary_modes_counted_as_real_per_cm": ["30i"]}}, "mechanism": "associative: the centre takes a new group, and the bond breaks afterwards", "lowest_path_found": [{"point": "the reactants' complex", "molecules": "Si₂H₈NO₂⁺ + 4 H₂O", "free_energy_at_25_C_kJ_per_mol": {"ωB97M-V": 28.9, "PBE0-D3(BJ)": 22.9, "r²SCAN-D4": 25.3, "LC-ωPBE-D3(BJ)": 30.4, "CCSD(T)": 29.1, "ωB97M-V in C-PCM": 21.7}, "energy_without_thermal_terms_by_ωB97M-V_kJ_per_mol": -48.1, "centre": "Si2", "centre's_charge": 1.64, "centre's_neighbours": [{"atoms": "Si2–N4", "group": "NH₂(Si), which leaves", "length_ang": 1.847, "bond_order": 0.55, "charge": -0.97, "hydrogen_bonds_accepted": 0}, {"atoms": "Si2–O1", "group": "OH", "length_ang": 1.616, "bond_order": 0.83, "charge": -0.92, "hydrogen_bonds_accepted": 0, "angle_from_the_leaving_atom": 105}, {"atoms": "Si2–O3", "group": "OH", "length_ang": 1.617, "bond_order": 0.84, "charge": -0.91, "hydrogen_bonds_accepted": 0, "angle_from_the_leaving_atom": 107}, {"atoms": "Si2–H11", "group": "H", "length_ang": 1.463, "bond_order": 0.89, "charge": -0.16, "angle_from_the_leaving_atom": 106}]}, {"point": "saddle 1", "what": "Between the two ends of its descents, Si2–O8 forms.", "unstable_mode_per_cm": "12i", "that_mode_mostly_changes": ["Si2–O8"], "free_energy_at_25_C_kJ_per_mol": {"ωB97M-V": 38.1, "PBE0-D3(BJ)": 41.8, "r²SCAN-D4": 39.4, "LC-ωPBE-D3(BJ)": 43.1, "CCSD(T)": 40.6, "ωB97M-V in C-PCM": 30.9}, "energy_without_thermal_terms_by_ωB97M-V_kJ_per_mol": -35.7, "centre": "Si2", "centre's_charge": 1.62, "centre's_neighbours": [{"atoms": "Si2–N4", "group": "NH₂(Si), which leaves", "length_ang": 1.891, "bond_order": 0.5, "charge": -0.94, "hydrogen_bonds_accepted": 0}, {"atoms": "Si2–O1", "group": "OH", "length_ang": 1.622, "bond_order": 0.81, "charge": -0.93, "hydrogen_bonds_accepted": 0, "angle_from_the_leaving_atom": 98}, {"atoms": "Si2–O3", "group": "OH", "length_ang": 1.623, "bond_order": 0.8, "charge": -0.92, "hydrogen_bonds_accepted": 0, "angle_from_the_leaving_atom": 97}, {"atoms": "Si2–O8", "group": "OH₂", "length_ang": 2.495, "bond_order": 0.15, "charge": -0.76, "hydrogen_bonds_accepted": 0, "angle_from_the_leaving_atom": 174}, {"atoms": "Si2–H11", "group": "H", "length_ang": 1.462, "bond_order": 0.86, "charge": -0.18, "angle_from_the_leaving_atom": 98}]}, {"point": "intermediate 1", "what": "an adduct", "molecules": "Si₂H₁₀NO₃⁺ + 3 H₂O", "free_energy_at_25_C_kJ_per_mol": {"ωB97M-V": 18.8, "PBE0-D3(BJ)": 22.1, "r²SCAN-D4": 18.2, "LC-ωPBE-D3(BJ)": 21.9, "CCSD(T)": 19.0, "ωB97M-V in C-PCM": 14.5}, "energy_without_thermal_terms_by_ωB97M-V_kJ_per_mol": -61.5, "centre": "Si2", "centre's_charge": 1.61, "centre's_neighbours": [{"atoms": "Si2–N4", "group": "NH₂(Si), which leaves", "length_ang": 1.967, "bond_order": 0.44, "charge": -0.94, "hydrogen_bonds_accepted": 0}, {"atoms": "Si2–O1", "group": "OH", "length_ang": 1.658, "bond_order": 0.73, "charge": -0.91, "hydrogen_bonds_accepted": 0, "angle_from_the_leaving_atom": 88}, {"atoms": "Si2–O3", "group": "OH", "length_ang": 1.647, "bond_order": 0.75, "charge": -0.92, "hydrogen_bonds_accepted": 0, "angle_from_the_leaving_atom": 89}, {"atoms": "Si2–O8", "group": "OH₂", "length_ang": 1.914, "bond_order": 0.41, "charge": -0.71, "hydrogen_bonds_accepted": 0, "angle_from_the_leaving_atom": 177}, {"atoms": "Si2–H11", "group": "H", "length_ang": 1.471, "bond_order": 0.82, "charge": -0.23, "angle_from_the_leaving_atom": 91}]}, {"point": "saddle 2", "what": "Between the two ends of its descents, Si2–N4 breaks and H23 moves from O8 to O6.", "unstable_mode_per_cm": "272i", "that_mode_mostly_changes": ["O6–H23", "O8–H23"], "free_energy_at_25_C_kJ_per_mol": {"ωB97M-V": 28.5, "PBE0-D3(BJ)": 25.5, "r²SCAN-D4": 20.4, "LC-ωPBE-D3(BJ)": 29.4, "CCSD(T)": 33.2, "ωB97M-V in C-PCM": 24.7}, "energy_without_thermal_terms_by_ωB97M-V_kJ_per_mol": -27.7, "centre": "Si2", "centre's_charge": 1.66, "centre's_neighbours": [{"atoms": "Si2–N4", "group": "NH₂(Si), which leaves", "length_ang": 2.665, "bond_order": 0.15, "charge": -1.0, "hydrogen_bonds_accepted": 0}, {"atoms": "Si2–O1", "group": "OH", "length_ang": 1.636, "bond_order": 0.77, "charge": -0.9, "hydrogen_bonds_accepted": 0, "angle_from_the_leaving_atom": 84}, {"atoms": "Si2–O3", "group": "OH", "length_ang": 1.649, "bond_order": 0.74, "charge": -0.88, "hydrogen_bonds_accepted": 1, "angle_from_the_leaving_atom": 82}, {"atoms": "Si2–O8", "group": "OH₂", "length_ang": 1.707, "bond_order": 0.6, "charge": -0.77, "hydrogen_bonds_accepted": 0, "angle_from_the_leaving_atom": 176}, {"atoms": "Si2–H11", "group": "H", "length_ang": 1.462, "bond_order": 0.85, "charge": -0.2, "angle_from_the_leaving_atom": 75}], "other_changing_bonds": [{"atoms": "O6–H23", "length_ang": 1.294, "bond_order": 0.34}, {"atoms": "O8–H23", "length_ang": 1.135, "bond_order": 0.49}]}, {"point": "the products' complex", "molecules": "SiH₄O₃ + SiH₆N⁺ + 3 H₂O", "free_energy_at_25_C_kJ_per_mol": {"ωB97M-V": -32.5, "PBE0-D3(BJ)": -35.4, "r²SCAN-D4": -35.0, "LC-ωPBE-D3(BJ)": -29.1, "CCSD(T)": -34.2, "ωB97M-V in C-PCM": -42.1}, "energy_without_thermal_terms_by_ωB97M-V_kJ_per_mol": -103.4, "centre": "Si2", "centre's_charge": 1.67, "centre's_neighbours": [{"atoms": "Si2–N4", "group": "NH₃(Si), which leaves", "length_ang": 3.72, "bond_order": 0, "charge": -0.79, "hydrogen_bonds_accepted": 0}, {"atoms": "Si2–O1", "group": "OH", "length_ang": 1.664, "bond_order": 0.69, "charge": -0.91, "hydrogen_bonds_accepted": 1}, {"atoms": "Si2–O3", "group": "OH", "length_ang": 1.63, "bond_order": 0.79, "charge": -0.94, "hydrogen_bonds_accepted": 0}, {"atoms": "Si2–O9", "group": "OH", "length_ang": 1.635, "bond_order": 0.79, "charge": -0.94, "hydrogen_bonds_accepted": 0}, {"atoms": "Si2–H11", "group": "H", "length_ang": 1.469, "bond_order": 0.86, "charge": -0.21}], "imaginary_modes_counted_as_real_per_cm": ["11i"]}], "barrier": {"at_25_C_kJ_per_mol": {"ωB97M-V": 38.1, "PBE0-D3(BJ)": 41.8, "r²SCAN-D4": 39.4, "LC-ωPBE-D3(BJ)": 43.1, "CCSD(T)": 40.6, "ωB97M-V in C-PCM": 30.9}, "range_over_the_methods_kJ_per_mol": 12.2, "that_range_as_percent_of_ωB97M-V's_barrier": 32, "by_ωB97M-V_it_runs": "from the separate reactants to saddle 1", "its_parts_by_ωB97M-V_kJ_per_mol": {"energy_in_a_vacuum": -90.7, "the_continuum": 54.9, "zero_point_energy": 17.2, "thermal_enthalpy": -3.9, "minus_T_times_entropy": 60.6}, "the_same_rise_by_the_structures'_B3LYP-D4_kJ_per_mol": 40.7}, "rates": [{"celsius": 25, "barrier_by_ωB97M-V_kJ_per_mol": 38.1, "log10_of_the_rate_per_second_with_1_mol_per_L_of_etchant": {"ωB97M-V": 6.1, "PBE0-D3(BJ)": 5.5, "r²SCAN-D4": 5.9, "LC-ωPBE-D3(BJ)": 5.2, "CCSD(T)": 5.7, "ωB97M-V in C-PCM": 7.4}, "log10_of_the_dilute_rate_constant_from_the_separate_reactants_by_ωB97M-V_L_per_mol_s": 6.1}, {"celsius": 80, "barrier_by_ωB97M-V_kJ_per_mol": 48.8, "log10_of_the_rate_per_second_with_1_mol_per_L_of_etchant": {"ωB97M-V": 5.6, "PBE0-D3(BJ)": 5.1, "r²SCAN-D4": 5.5, "LC-ωPBE-D3(BJ)": 4.9, "CCSD(T)": 5.3, "ωB97M-V in C-PCM": 6.7}}, {"celsius": 160, "barrier_by_ωB97M-V_kJ_per_mol": 64.1, "log10_of_the_rate_per_second_with_1_mol_per_L_of_etchant": {"ωB97M-V": 5.2, "PBE0-D3(BJ)": 4.8, "r²SCAN-D4": 5.1, "LC-ωPBE-D3(BJ)": 4.6, "CCSD(T)": 4.9, "ωB97M-V in C-PCM": 6.1}}], "net_reaction": {"about": "That bond's reaction with the neutral reagent, between separate molecules in the continuum with no explicit water, each at 1 mol/L but for water, which is pure. Against eight measured equilibria, ωB97M-V's net reactions are 28 kJ/mol (109%) too favourable for the four in which HF replaces a borate's OH, and 6 (47%) off on average for the rest.", "smiles": "O + O[SiH](O)N[SiH3] >> N[SiH3] + O[SiH](O)O", "free_energy_at_25_C_kJ_per_mol": {"ωB97M-V": -37.7, "PBE0-D3(BJ)": -35.0, "r²SCAN-D4": -39.5, "LC-ωPBE-D3(BJ)": -34.2, "CCSD(T)": -36.0, "ωB97M-V in C-PCM": -41.7}, "energy_without_thermal_terms_by_ωB97M-V_kJ_per_mol": -22.7}, "other_saddles_or_held_points": {"about": "These are the structures' own B3LYP-D4 energies, with no thermal terms, above the reactants' complex. None is on the paths above.", "list": [{"between": ["intermediate 1", "an adduct"], "is_a_saddle": true, "energy_kJ_per_mol": 20.1, "changing_bonds_ang": ["O–H 1.21", "O–H 1.20"]}, {"between": ["the products' complex", "an adduct"], "is_a_saddle": true, "energy_kJ_per_mol": 22.9, "changing_bonds_ang": ["Si–N 2.47"]}]}, "starts_in_the_search": 10553, "doubts": ["Some of these results are doubtful; see the notes after them."], "series": ["Si(OH)₂R–NHSiH₃, in which what changes is the group R on the centre", "SiH(OH)₂–NHSiH₃ with each etchant"], "structures_ang": {"the separate cluster": ["O 0.982 -0.563 -2.240", "Si -0.048 -0.750 -0.965", "O -1.412 0.172 -1.075", "N 0.648 -0.229 0.505", "Si -0.038 0.747 1.766", "H 1.426 0.293 -2.352", "H -0.391 -2.183 -1.034", "H -2.083 -0.057 -1.736", "H 1.610 -0.528 0.670", "H -1.376 0.244 2.165", "H -0.198 2.170 1.367", "H 0.881 0.684 2.928"], "the reactants' complex": ["O 2.079 -0.305 0.574", "Si 1.568 -1.417 -0.480", "O 1.401 -0.942 -2.017", "N -0.115 -1.890 0.114", "Si -0.346 -2.091 1.924", "O -1.419 1.868 1.418", "O -1.821 0.166 -0.723", "O 0.160 1.422 -2.158", "O 1.044 2.118 0.341", "H 1.726 0.635 0.543", "H 2.380 -2.632 -0.398", "H 0.963 -0.064 -2.205", "H -0.408 -2.754 -0.369", "H -0.374 -0.730 2.482", "H 0.808 -2.880 2.397", "H -1.624 -2.806 2.093", "H -1.980 2.656 1.358", "H -0.805 -1.160 -0.227", "H -1.729 1.274 0.694", "H -2.662 -0.068 -1.146", "H -1.293 0.650 -1.400", "H 0.190 2.033 -2.909", "H 0.540 1.897 -1.380", "H 0.168 2.139 0.816", "H 1.551 2.881 0.658"], "saddle 1": ["O -0.626 -0.982 1.537", "Si -0.297 0.590 1.309", "O 0.622 1.010 0.039", "N 1.031 0.787 2.640", "Si 2.697 0.141 2.223", "O 0.358 -0.413 -2.205", "O -1.824 0.968 -3.055", "O -2.197 0.481 -0.305", "O -0.748 -2.446 -0.681", "H -0.710 -1.580 0.739", "H -1.258 1.567 1.816", "H 0.549 0.521 -0.826", "H 1.112 1.785 2.888", "H 3.361 1.193 1.435", "H 2.496 -1.108 1.469", "H 3.376 -0.096 3.512", "H 1.106 -0.491 -2.817", "H 0.688 0.341 3.504", "H -0.362 0.052 -2.694", "H -1.715 1.885 -3.354", "H -2.487 0.581 -3.648", "H -2.070 0.686 -1.258", "H -2.605 -0.399 -0.298", "H -0.187 -3.236 -0.650", "H -0.308 -1.838 -1.321"], "intermediate 1": ["O -1.189 1.093 1.530", "Si -0.091 -0.109 1.216", "O 1.038 0.085 0.032", "N 1.142 0.774 2.468", "Si 2.009 2.253 1.875", "O 0.503 -0.830 -2.515", "O -1.990 0.367 -2.155", "O -1.352 -0.976 0.067", "O -0.292 -3.060 -1.108", "H -2.067 1.015 1.130", "H -0.084 -1.336 2.029", "H 0.869 -0.241 -0.884", "H 0.616 0.984 3.326", "H 2.365 3.051 3.070", "H 1.097 3.009 1.000", "H 3.221 1.797 1.172", "H 1.073 -0.604 -3.266", "H 1.838 0.074 2.758", "H -0.348 -0.360 -2.659", "H -2.811 0.122 -2.612", "H -2.023 1.334 -2.069", "H -1.671 -0.455 -0.727", "H -1.031 -1.859 -0.308", "H -0.900 -3.659 -1.567", "H 0.077 -2.470 -1.803"], "saddle 2": ["O -1.458 -0.206 -0.954", "Si -0.282 0.085 0.146", "O 1.194 0.470 -0.479", "N -0.790 2.641 -0.408", "Si -2.392 3.139 0.105", "O 0.915 -3.204 -0.875", "O 0.717 -2.108 3.023", "O 0.004 -1.528 0.626", "O 2.548 -1.469 -2.011", "H -1.709 0.492 -1.575", "H -0.639 0.695 1.426", "H 1.326 1.353 -0.856", "H -0.034 3.080 0.126", "H -2.610 4.607 0.038", "H -3.364 2.464 -0.787", "H -2.576 2.691 1.504", "H 0.258 -3.523 -1.514", "H -0.597 2.819 -1.399", "H 1.586 -2.664 -1.395", "H 0.041 -1.875 3.680", "H 1.515 -1.629 3.303", "H 0.287 -1.733 1.588", "H 0.387 -2.333 -0.077", "H 2.194 -0.714 -1.489", "H 3.477 -1.551 -1.747"], "the products' complex": ["O -1.821 0.368 1.913", "Si -2.716 0.200 0.519", "O -2.408 -1.304 -0.026", "N 0.949 0.028 1.132", "Si 2.434 0.075 2.185", "O 0.134 -1.965 -0.700", "O 0.303 1.654 -1.104", "O 0.715 -0.401 -2.889", "O -2.342 1.393 -0.534", "H -1.869 1.216 2.383", "H -4.157 0.297 0.786", "H -1.489 -1.580 -0.285", "H 0.838 -0.858 0.588", "H 2.420 1.391 2.851", "H 2.296 -1.045 3.133", "H 3.582 -0.088 1.273", "H 0.350 -2.903 -0.812", "H 0.057 0.132 1.658", "H 0.367 -1.522 -1.551", "H 0.916 0.778 0.404", "H 0.643 2.513 -1.399", "H 0.095 -0.448 -3.635", "H 1.596 -0.492 -3.287", "H -1.390 1.548 -0.772", "H 0.498 1.015 -1.831"]}, "notes_on_the_results": {"doubts": ["For saddle 1: the surface is so flat that the vibrations don't confirm it as a saddle."]}, "run_times": ["search by a learned potential (OrbMol-v2) plus a model of solvation (25 atoms): 630 s on 32 vCPUs (AMD EPYC).", "convergence of saddles, with the descents to their ends, by B3LYP-D4 in C-PCM water, in PySCF, 4 runs (25 atoms): 329 to 599 s each on 8 vCPUs (AMD EPYC).", "relaxation of the lowest candidates by B3LYP-D4 in C-PCM water, in PySCF, 3 runs (25 atoms): 265 to 448 s each on 8 vCPUs (AMD EPYC).", "vibrations by B3LYP-D4 in C-PCM water, in PySCF, 5 runs (25 atoms): 451 to 581 s each on 16 vCPUs (AMD EPYC, Intel Xeon).", "search by a learned potential (OrbMol-v2) plus a model of solvation, 2 runs (12 to 13 atoms): 86 to 310 s each on 16 vCPUs (AMD EPYC).", "relaxation of the lowest candidates by B3LYP-D4 in C-PCM water, in PySCF, 5 runs (3 to 13 atoms): 17 to 125 s each on 4 vCPUs (AMD EPYC).", "vibrations by B3LYP-D4 in C-PCM water, in PySCF, 5 runs (3 to 13 atoms): 7 to 187 s each on 4 vCPUs (AMD EPYC, Intel Xeon).", "search by a learned potential (OrbMol-v2) plus a model of solvation, 3 runs (3 to 8 atoms): 10 to 155 s each on 4 vCPUs (AMD EPYC).", "def2-TZVPD single points in PySCF, in four functionals in SMD water, and in ωB97M-V also in C-PCM and a vacuum, 10 runs (3 to 25 atoms): 18 to 589 s each on 4 vCPUs (AMD EPYC)."]}